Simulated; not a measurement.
{"formula": "LaInIrO6", "space_group": "P-31c", "property": "electronic permittivity and Born charges", "method": {"name": "HSE06 perturbation theory, with the ions held, on the structure from r²SCAN, in its magnetic order and averaged over that order's domains", "program": "dft", "known_error": "In our tests of HSE06 on 15 magnetic insulators, beside four in which it gave no value or didn't finish, the electronic permittivity was typically 6% from the measured one, and no crystal's mean error was much over 10%, except in two compounds of Eu, whose values were 20 and 51% too high, but no tested crystal had a moment on a 4d or 5d metal."}, "notes": ["The indices and the reflectance, at normal incidence, hold well below the gap and above the vibrations, and the polarisability is by Clausius and Mossotti's relation. A single permittivity is a mean over directions, and the single index and the reflectance follow from the mean electronic permittivity. The principal indices are listed lowest first, and the birefringence is their spread.", "Tensors have x along a and y in the plane of a and b, and a Born tensor is that of the atom at its site's listed position, with a row for each direction of the field.", "The structure's stability wasn't tested in HSE06.", "The values leave out spin–orbit coupling.", "The remaining notes are on the crystal's structure and ground state.", "The magnetic orders were compared without spin–orbit coupling, which is strong on Ir, and can change which is lowest.", "r²SCAN can choose the wrong magnetic order, or give one to a crystal that really has none."], "caution": "Some of these results are doubtful; see the notes after them.", "values": {"electronic_permittivity": 5.66, "refractive_index": 2.38, "principal_refractive_indices": [2.215, 2.458, 2.458], "birefringence": 0.243, "reflectance_below_the_gap": 0.167, "electronic_polarisability_Å3_per_formula_unit": 18.7, "electronic_permittivity_tensor": [[6.04, 0, 0], [0, 6.04, 0], [0, 0, 4.91]], "born_charges_e": [{"site": "La", "mean": 5.08, "tensor": [[4.52, -1.18, 0], [1.18, 4.52, 0], [0, 0, 6.19]]}, {"site": "In", "mean": 3.44, "tensor": [[4.58, 0, 0], [0, 4.58, 0], [0, 0, 1.14]]}, {"site": "Ir", "mean": 6.99, "tensor": [[7.56, 0, 0], [0, 7.56, 0], [0, 0, 5.85]]}, {"site": "O", "mean": -2.58, "tensor": [[-2.44, -1.08, -0.55], [-0.71, -3.12, -1.26], [-0.17, -1.49, -2.2]]}]}, "structure": {"cell": {"a": 5.408, "c": 10.142}, "sites": [["La", "2b", 0, 0, 0], ["In", "2c", "1/3", "2/3", 0.25], ["Ir", "2d", "2/3", "1/3", 0.25], ["O", "12i", 0.0323, 0.3807, 0.6421]], "relaxed_in": "r²SCAN", "starting_structure": "a calculated one from the Alexandria database"}, "ground_state": {"method": "r²SCAN", "program": "dft", "energy_above_hull_meV_per_atom": 42, "magnetic_order": "antiferromagnetic", "kind_of_order_is_decided_in_this_method": false}, "notes_on_the_results": {"notes": ["Where the gap without exact exchange is narrow or closed, as it is here, HSE06's electronic permittivity can be far off.", "The remaining notes are on the crystal's structure and ground state.", "The magnetic order is undecided, since the states that were compared may fill their orbitals differently.", "Without a U, the gap in r²SCAN of a compound with moments on an open d shell can be several times too narrow."]}, "run_times": {"this_property": ["HSE06 single point (36 atoms, 16 k-points, spin-polarised): 98 s on 16 vCPUs (AMD EPYC).", "HSE06 DFPT permittivity and Born charges with their ground state (36 atoms, 16 k-points, further k-points of its own for the field's response, spin-polarised): 21 min on 32 vCPUs (Intel Xeon).", "Together these used 12 vCPU-hours."]}}